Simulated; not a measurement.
{"formula": "LiBa2NpO6", "space_group": "C2/m", "property": "refractive index and optical absorption", "method": {"name": "r²SCAN with spin–orbit coupling, by independent particles, with the shift that would give HSE06's gap without the coupling, and without excitons, local fields or phonons", "program": "dft", "known_error": "In our tests it missed 15 measured gaps of compounds of Tl, Pb or Bi by 0.4 eV on average, mostly too low, and eight refractive indices were 4% too high."}, "notes": ["Each transition is smeared by 0.1 eV, which limits how well an onset is placed.", "The remaining notes are on the crystal's structure and ground state.", "Where empty 5f levels set the gap, that in r²SCAN can be far narrower than a hybrid functional's, and we haven't tested it against measurement.", "With spin–orbit coupling a gap in r²SCAN is usually too narrow, so it needn't be nearer the real one than the gap without."], "caution": "Some of these results are doubtful; see the notes after them.", "structure": {"cell": {"a": 10.261, "b": 5.919, "c": 5.943, "beta": 125.39}, "sites": [["Li", "2a", 0, 0, 0], ["Ba", "4i", 0.2505, 0, 0.7507], ["Np", "2d", 0, 0.5, 0.5], ["O", "4i", 0.2604, 0, 0.2869], ["O", "8j", 0.0134, 0.2603, 0.7525]], "relaxed_in": "r²SCAN", "starting_structure": "a calculated one from the Alexandria database"}, "values": {"refractive_index_at_long_wavelengths": 2.04, "electronic_permittivity": 4.17, "refractive_index_at_589_nm": 2.11, "birefringence_at_long_wavelengths": 0.005, "birefringence_at_589_nm": 0.005, "abbe_number": null, "onset_of_direct_absorption_at_1_per_μm_eV": 2.67, "onset_above_band_gap_eV": 0.03, "onset_of_direct_absorption_at_10_per_μm_eV": 4.3, "direct_absorption_at_589_nm_per_μm": 0, "efficiency_of_an_ideal_solar_cell_0.5_μm_thick_by_direct_absorption_percent": 7.4}, "ground_state": {"method": "r²SCAN", "program": "dft", "energy_above_hull_meV_per_atom": 0, "magnetic_order": "none"}, "notes_on_the_results": {"notes": ["Every transition is moved up by 1.76 eV, which without the coupling would make the least direct gap 2.97 eV, as in HSE06. The coupling narrows r²SCAN's least direct gap by 0.32 eV, to 0.89 eV, which the shift makes 2.65 eV. It narrows r²SCAN's band gap by 0.32 eV, and the same change turns the 2.96 eV in HSE06 into 2.65 eV.", "The polarisations' onsets lie close together: their spread, from where one reaches 1 per μm to where all do, is 0.01 eV.", "Up to 10 eV, the mean ε₂, smoothed by 0.1 eV, has 5 peaks, of which the lowest in energy and the most prominent are 0.31 at 3.0 eV, 4.0 at 5.0 eV, 5.8 at 7.5 eV and 5.1 at 9.0 eV.", "The mean index rises by 0.0747 from 656 to 486 nm, for an Abbe number of 14.9, which doesn't count, since the crystal absorbs at or near those wavelengths.", "Sunlight (AM1.5G) offers 4.5 mA/cm² above the band gap of 2.65 eV, of which a film 500 nm thick on a mirror, with no reflection at its front, absorbs 3.4. With only the radiative loss of a perfect absorber with that gap, a film's efficiency would be 7.4%. That is as uncertain as the absorption near the edge.", "Without the coupling, by the same functional and shift, absorption would reach 1 per μm at 3.75 eV, which is 0.79 eV above its band gap of 2.96 eV; the index at 589 nm would be 2.11; the Abbe number would be 22.6; a film's efficiency would be 1.4%.", "With an empty 5f shell, the real absorption can begin far under HSE06's gap. UO₃'s begins about 1 eV under it (Wei et al., Chem. Sci. 16, 6744, 2025), and uranyl salts absorb from 2.5 eV (Skrodzki et al., Sci. Rep. 8, 11629, 2018), though our HSE06 gives UO₂F₂ a gap of 5.0 eV. The shift exceeds the unshifted direct gap with the coupling, so the strength of the absorption near the edge is uncertain. r²SCAN misplaces the f levels of Np, so the transitions from or to them are unreliable."]}, "run_times": {"this_property": ["r²SCAN single point (10 atoms, 4×4×4 k-mesh): 8 s on 4 vCPUs (Intel Xeon).", "HSE06 single point with band energies (10 atoms, 5×5×5 k-mesh, bands at 11 k-points): 2.2 min on 16 vCPUs (AMD EPYC).", "r²SCAN+SOC single point with band energies (10 atoms, 4×4×4 k-mesh, with a search for the band edges over many further k-points): 2.0 min on 16 vCPUs (Intel Xeon).", "r²SCAN+SOC single point with independent-particle optics (10 atoms, 5×5×5 k-mesh, 15×15×15 k-mesh for the optics, 108 empty bands): 24 min on 32 vCPUs (Intel Xeon).", "r²SCAN single point with independent-particle optics (10 atoms, 5×5×5 k-mesh, 15×15×15 k-mesh for the optics, 54 empty bands): 4.2 min on 16 vCPUs (Intel Xeon).", "r²SCAN single point with independent-particle optics (10 atoms, 5×5×5 k-mesh, 54 empty bands, k·p interpolation between the k-points): 15 min on 4 vCPUs (Intel Xeon).", "Together these used 16 vCPU-hours."]}}